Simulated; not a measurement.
{"material": "amorphous Al₅₈Si₃₀Hf₁₂ oxide", "family": "amorphous high-κ oxides", "design": {"base": "Al", "second": "Hf", "second_percent": 12, "third": "Si", "third_percent": 30, "fourth": null, "fourth_percent": 0, "nitrogen": 0}, "nominal_atomic_percent": {"Al": 21.4, "Hf": 4.43, "O": 63.1, "Si": 11.07}, "method": "One cell of this glass, which learned potentials quenched from the melt and DFT then relaxed. One cell's values scatter about the glass's. Springs kept the hot anions from pairing. So fast a quench leaves more disorder than a real glass has, and the composition may really crystallise or unmix. VASP then calculated the cells in r²SCAN+rVV10 at one k-point, without spin. A cell counts as relaxed if no force is over 0.15 eV/Å. A learned potential proposes how the ions follow a strain or a field, and directions in which it slides are pinned. That can leave one cell's modulus a fifth too high. The moduli are Voigt's averages, an upper bound. Neighbours are counted within 1.32 times the cation's usual distance to its three nearest anions, and their means are over the cations. The mean bond length averages each kind of bond's median. The formation energy is from the elements' crystals and molecules, whose runs had their own cutoff and k-meshes, with no correction. The electrons' responses are plain r²SCAN's. The spectrum is of independent electrons on a finer mesh, with the empty bands raised by HSE06's shift. Tauc's line is fitted where α is 30,000 to 200,000 per cm, and no gap is given where it ends well below the cells' lowest transitions. The index is at 633 nm, from ε∞ in a finite field, with that spectrum's dispersion.", "check_against_measurements": {"summary": "Against measurements on dense films and bulk glasses of oxides and oxynitrides, this method's mean error, and its root-mean-square error in a change, were: density 1% low and 5% (45 cases); Young's modulus 18% low and 21% (29 cases); index 1% high and 3% (34 cases); dielectric constant κ 3% low and 37% (76 cases); Tauc gap 13% low and 23% (31 cases, and 1 with no value). Over amorphous materials of all sorts, they were 1% high and 2% for 50 bond lengths, and 1% high and 13% for 53 coordination numbers. No formation energy or thermal conductivity was compared.", "properties": {"density": {"bar": "met", "least_change_taken_as_resolved": "12%"}, "Young's modulus": {"bar": "missed, with an error in a change of 21% (23% among films), against a bar of 11% and 64% for predicting no change", "least_change_taken_as_resolved": "26%"}, "refractive index": {"bar": "missed, with an error in a change of 4.1% among films, against a bar of 3.5% and 19% for predicting no change", "least_change_taken_as_resolved": "7%"}, "dielectric constant κ": {"bar": "missed, with an error in a change of 37% (45% among films), against a bar of 15% and 90% for predicting no change", "least_change_taken_as_resolved": "57%"}, "Tauc gap": {"bar": "missed, with an error in a change of 23%, against a bar of 9% and 39% for predicting no change", "least_change_taken_as_resolved": "26%"}, "mean bond length": {"bar": "missed, with an error in a change of 2.7% among films, against a bar of 2% and 22% for predicting no change", "least_change_taken_as_resolved": "4%"}, "mean coordination number": {"bar": "missed, with an error in a change of 13% (15% among films), against a bar of 10% and 69% for predicting no change", "least_change_taken_as_resolved": "17%"}}}, "atoms_in_the_cell": {"Al": 22, "Hf": 4, "O": 63, "Si": 11}, "density_g_per_cm3": 3.71, "youngs_modulus_gpa": 115.806, "mean_coordination": 4.649, "mean_bond_length_angstrom": 1.814, "formation_energy_ev_per_atom": -3.153, "static_dielectric_constant": 7.944, "refractive_index": 1.679, "tauc_gap_ev": 5.8, "bulk_modulus_gpa": 89.003, "shear_modulus_gpa": 45.126, "electronic_dielectric_constant": 2.775, "hse06_gap_between_levels_at_gamma_ev": 5.551, "failures": [], "structure_from_the_learned_potential": {"cubic_cell_side_angstrom": 10.564, "positions_angstrom": {"Al": [[7.919, 9.612, 7.178], [9.766, 1.315, 9.029], [10.068, 10.01, 3.002], [6.572, 4.729, 5.998], [6.742, 4.404, 0.632], [5.437, 4.764, 3.48], [8.791, 2.671, 0.758], [0.034, 4.183, 7.837], [8.247, 2.206, 6.907], [1.636, 6.594, 0.254], [3.207, 9.922, 6.386], [7.212, 7.588, 0.943], [6.72, 1.233, 0.168], [0.383, 9.88, 7.699], [3.783, 4.183, 9.845], [7.521, 0.701, 4.371], [9.522, 5.721, 10.217], [1.994, 0.227, 3.8], [1.677, 8.583, 2.222], [2.885, 3.152, 2.258], [5.605, 3.002, 8.416], [4.434, 6.968, 5.427]], "Hf": [[9.452, 6.904, 6.744], [4.555, 9.452, 1.529], [2.49, 2.201, 7.176], [4.076, 7.535, 9.757]], "O": [[7.384, 5.743, 7.224], [3.921, 2.457, 5.776], [7.185, 5.183, 4.333], [6.677, 3.217, 7.055], [1.945, 9.048, 7.276], [5.588, 0.653, 4.499], [8.565, 4.399, 0.33], [3.415, 4.702, 2.919], [5.912, 5.235, 1.874], [8.024, 7.951, 7.985], [5.758, 1.389, 9.171], [0.118, 9.335, 1.439], [3.274, 1.786, 3.322], [3.32, 5.737, 10.458], [3.362, 7.044, 4.031], [10.378, 7.309, 0.016], [8.2, 1.984, 5.235], [2.255, 0.496, 5.51], [9.74, 9.041, 6.767], [9.85, 5.649, 8.503], [1.564, 6.713, 2.178], [4.986, 5.248, 5.323], [4.436, 9.0, 5.563], [2.027, 7.217, 9.042], [8.803, 7.173, 4.924], [9.8, 4.82, 6.115], [5.65, 9.143, 3.111], [0.257, 2.98, 4.486], [6.18, 7.525, 4.847], [0.544, 0.952, 3.04], [3.514, 6.991, 6.941], [6.937, 2.712, 1.002], [9.42, 2.888, 8.051], [10.308, 9.831, 9.408], [3.866, 0.467, 7.596], [10.517, 2.332, 10.537], [8.27, 8.876, 0.38], [2.9, 9.881, 2.589], [5.519, 3.06, 3.714], [0.863, 6.773, 6.634], [5.588, 0.392, 1.088], [7.632, 6.438, 10.059], [1.275, 5.364, 4.333], [5.61, 4.162, 9.777], [2.839, 3.157, 0.433], [6.242, 9.773, 7.856], [9.152, 2.636, 2.438], [5.521, 6.919, 8.6], [5.491, 7.832, 0.664], [7.737, 7.161, 2.534], [8.418, 1.222, 10.281], [1.422, 3.587, 8.95], [3.864, 3.229, 8.319], [1.137, 3.269, 2.046], [0.889, 9.199, 3.781], [4.304, 9.61, 9.676], [2.723, 8.203, 0.716], [8.464, 10.476, 3.177], [0.826, 1.022, 7.898], [7.231, 9.759, 5.445], [1.399, 3.805, 6.553], [8.551, 0.634, 7.706], [0.642, 5.028, 0.244]], "Si": [[2.06, 7.381, 7.441], [4.586, 1.974, 4.394], [2.41, 5.955, 3.364], [5.082, 10.526, 8.588], [5.824, 9.269, 4.699], [9.84, 8.877, 0.096], [0.033, 2.496, 2.987], [7.525, 6.78, 4.064], [0.521, 4.338, 5.275], [1.146, 3.455, 0.037], [7.084, 6.734, 8.5]]}}, "structure_relaxed_by_dft": {"cubic_cell_side_angstrom": 10.551, "positions_angstrom": {"Al": [[7.919, 9.599, 7.164], [9.762, 1.311, 9.025], [10.043, 9.999, 2.998], [6.585, 4.717, 5.989], [6.737, 4.395, 0.636], [5.427, 4.755, 3.479], [8.781, 2.665, 0.759], [0.039, 4.185, 7.835], [8.248, 2.207, 6.903], [1.635, 6.59, 0.248], [3.201, 9.916, 6.379], [7.19, 7.588, 0.927], [6.717, 1.216, 0.175], [0.388, 9.873, 7.687], [3.794, 4.183, 9.842], [7.502, 0.706, 4.368], [9.513, 5.718, 10.21], [1.981, 0.226, 3.793], [1.666, 8.576, 2.213], [2.892, 3.145, 2.261], [5.604, 2.998, 8.408], [4.439, 6.956, 5.449]], "Hf": [[9.442, 6.897, 6.727], [4.532, 9.425, 1.513], [2.486, 2.205, 7.183], [4.062, 7.527, 9.703]], "O": [[7.402, 5.735, 7.208], [3.912, 2.46, 5.775], [7.179, 5.168, 4.319], [6.678, 3.217, 7.05], [1.946, 9.034, 7.271], [5.576, 0.644, 4.503], [8.555, 4.387, 0.317], [3.411, 4.695, 2.932], [5.889, 5.224, 1.869], [8.021, 7.945, 7.971], [5.76, 1.385, 9.161], [0.107, 9.333, 1.434], [3.248, 1.776, 3.329], [3.316, 5.736, 10.436], [3.353, 7.031, 4.063], [10.355, 7.304, 0.025], [8.181, 1.995, 5.227], [2.243, 0.499, 5.504], [9.737, 9.024, 6.76], [9.845, 5.654, 8.493], [1.577, 6.709, 2.173], [4.99, 5.236, 5.33], [4.434, 8.978, 5.577], [1.988, 7.202, 9.034], [8.799, 7.166, 4.904], [9.773, 4.806, 6.104], [5.616, 9.119, 3.105], [0.284, 2.966, 4.489], [6.178, 7.508, 4.838], [0.53, 0.95, 3.032], [3.528, 6.985, 6.981], [6.931, 2.702, 1.002], [9.415, 2.886, 8.051], [10.3, 9.822, 9.391], [3.862, 0.479, 7.585], [10.511, 2.319, 10.533], [8.239, 8.883, 0.363], [2.891, 9.866, 2.588], [5.497, 3.047, 3.692], [0.872, 6.747, 6.604], [5.566, 0.384, 1.078], [7.633, 6.437, 10.05], [1.252, 5.358, 4.313], [5.616, 4.161, 9.764], [2.853, 3.156, 0.441], [6.241, 9.76, 7.833], [9.141, 2.669, 2.442], [5.527, 6.896, 8.581], [5.468, 7.811, 0.641], [7.723, 7.149, 2.512], [8.415, 1.212, 10.272], [1.423, 3.585, 8.946], [3.864, 3.228, 8.319], [1.144, 3.262, 2.036], [0.876, 9.188, 3.774], [4.291, 9.593, 9.644], [2.712, 8.199, 0.703], [8.437, 10.474, 3.16], [0.836, 1.025, 7.897], [7.229, 9.746, 5.435], [1.402, 3.815, 6.555], [8.554, 0.633, 7.691], [0.64, 5.026, 0.249]], "Si": [[2.049, 7.367, 7.434], [4.568, 1.966, 4.391], [2.408, 5.952, 3.369], [5.081, 10.518, 8.568], [5.814, 9.251, 4.693], [9.816, 8.873, 0.093], [0.035, 2.498, 2.987], [7.52, 6.767, 4.045], [0.519, 4.334, 5.273], [1.151, 3.451, 0.051], [7.092, 6.721, 8.491]]}}, "run_times": ["melt and quench on the learned potential PET-MAD-S 1.6 (with VASP's single points, to correct its pressure), 6 runs (98 to 103 atoms): 6,064 to 7,390 s each on 4 vCPUs (AMD EPYC).", "r²SCAN+rVV10 relaxation in VASP, 6 runs (98 to 103 atoms): 224 to 762 s each on 16 vCPUs (AMD EPYC, Intel Xeon).", "r²SCAN response to a field in VASP, 4 runs (98 to 103 atoms): 603 to 1,647 s each on 16 vCPUs (AMD EPYC, Intel Xeon).", "r²SCAN+rVV10 force constants in VASP, 4 runs (98 to 103 atoms): 425 to 658 s each on 16 vCPUs (AMD EPYC).", "r²SCAN+rVV10 elastic constants in VASP, 6 runs (98 to 103 atoms): 649 to 2,058 s each on 16 vCPUs (AMD EPYC, Intel Xeon).", "HSE06 levels in VASP, 4 runs (98 to 103 atoms): 121 to 218 s each on 16 vCPUs (AMD EPYC, Intel Xeon).", "r²SCAN optical spectrum in VASP, 4 runs (98 to 103 atoms): 368 to 830 s each on 16 vCPUs (AMD EPYC, Intel Xeon).", "r²SCAN response to a field in VASP (again, by damped steps, as the Born charges had missed their sum rule) (98 atoms): 1,940 s on 16 vCPUs (AMD EPYC)."]}